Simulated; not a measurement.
{"formula": "NbCr2Ni9", "space_group": "P4/mmm", "property": "relaxed structure and formation energy", "method": {"name": "r²SCAN", "program": "dft", "known_error": "On magnetic metals in our tests, it missed measured formation enthalpies by 0.08 eV per atom and volumes by 2% on average. Its competing phases and elements may have used any of our builds. Put on one zero, their energies agreed within 0.13 meV per atom in nine of ten, but about one magnetic run in fifty ended in another state."}, "notes": ["A learned potential took the relaxation's first steps, and DFT finished it. No distortion of lower symmetry was looked for, except any that an order of spins or orbitals brings, so the crystal may be unstable against one.", "The hull is built from a list of measured and predicted phases of these elements, in the same method. Most of those were relaxed by a learned potential and then loosely by DFT, which in a few left the potential's cell as it was.", "In our tests the cohesive energies of 22 transition metals missed by 0.4 eV per atom on average, and a compound carries its elements' errors in proportion.", "The states at the Fermi level are averaged over about 0.1 eV.", "A label such as Ni1 counts that element's sites, in the structure's order.", "The formation energy is relative to bcc Nb, antiferromagnetic bcc Cr and ferromagnetic fcc Ni.", "Our list of phases has no other structure of this formula, so none was compared.", "r²SCAN puts the magnetic metals Cr, Fe and Co too low in energy beside many of their compounds, so one that has been made can seem unstable, most of all where that element is among its competing phases. In our tests, the formation energies of CoSb, Co₂P, Zr₂Co, HfCo₂, FeGe, FeSi and Cr₃Si lay about 0.1 to 0.2 eV per atom above measured ones, but those of Pt's alloys with Cr or Fe (CrPt₃, FePt, FePt₃ and Fe₃Pt) lay about as far below.", "r²SCAN can give a metal moments that are too large, or that the real one lacks, and can choose the wrong order."], "structure": {"cell": {"a": 3.582, "c": 10.667}, "sites": [["Nb", "1a", 0, 0, 0], ["Cr", "2g", 0, 0, 0.3401], ["Ni", "1c", 0.5, 0.5, 0], ["Ni", "2e", 0, 0.5, 0.5], ["Ni", "2h", 0.5, 0.5, 0.3347], ["Ni", "4i", 0, 0.5, 0.1698]], "relaxed_in": "r²SCAN", "before_relaxation": {"source": "a calculated one from the Alexandria database", "space_group": "P4/mmm", "cell": {"a": 3.612, "c": 10.778}, "sites": [["Nb", "1a", 0, 0, 0], ["Cr", "2g", 0, 0, 0.3411], ["Ni", "1c", 0.5, 0.5, 0], ["Ni", "2e", 0, 0.5, 0.5], ["Ni", "2h", 0.5, 0.5, 0.3348], ["Ni", "4i", 0, 0.5, 0.1711]]}}, "values": {"formation_energy_eV_per_atom": -0.069, "energy_above_hull_meV_per_atom": 25, "cohesive_energy_eV_per_atom": 4.68, "band_gap_eV": 0.0, "states_at_fermi_level_per_eV_per_atom": 0.55, "unenhanced_sommerfeld_coefficient_mJ_per_K2_per_mol_of_atoms": 1.3, "density_g_per_cm3": 8.8, "volume_Å3_per_atom": 11.4, "magnetic_order": "ferromagnetic", "kind_of_order_is_decided_in_this_method": true, "net_moment_μB_per_formula_unit": 5.47, "dimensions_of_bonding": 3, "is_polar": false, "nearest_neighbours_Å": {"Cr–Ni": 2.47, "Ni–Ni": 2.51, "Nb–Ni": 2.53}, "neighbours": {"Nb": "12 Ni (4 at 2.53 and 8 at 2.55 Å) [cuboctahedron]", "Cr": "12 Ni (4 at 2.47, 4 at 2.53 and 4 at 2.55 Å) [cuboctahedron]", "Ni1": "4 Nb at 2.53 Å and 8 Ni at 2.55 Å [cuboctahedron]", "Ni2": "4 Cr at 2.47 Å and 8 Ni (4 at 2.51 and 4 at 2.53 Å) [cuboctahedron]", "Ni3": "8 Ni at 2.51 Å and 4 Cr at 2.53 Å [cuboctahedron]", "Ni4": "8 Ni (2 at 2.51, 4 at 2.53 and 2 at 2.55 Å), 2 Nb at 2.55 Å and 2 Cr at 2.55 Å [cuboctahedron]"}, "shortest_distances_of_other_pairs_Å": {"Cr–Cr": 3.41, "Nb–Nb": 3.58, "Nb–Cr": 3.63}, "lowest_mixture_of_other_formulas": [{"formula": "Ni", "share_of_atoms": 0.5}, {"formula": "NbNi3", "space_group": "Pmmn", "share_of_atoms": 0.333, "formation_energy_eV_per_atom": -0.281, "structure_is_from": "the Materials Project"}, {"formula": "Cr", "share_of_atoms": 0.167}], "energy_above_that_mixture_meV_per_atom": 25}, "run_times": {"relaxation_and_ground_state": ["The learned potential PET-OMat, first guess at the structure, which DFT may not use (12 atoms): 10 s on 4 vCPUs (AMD EPYC).", "r²SCAN single point, 4 runs (12 atoms): from 10 s (256 k-points, light settings) to 25 s (256 k-points, spin-polarised, light settings) on 4 vCPUs (AMD EPYC), summing to 67 s.", "r²SCAN single point, 14 runs (spin-polarised): from 14 s (24 atoms, 128 k-points, light settings) to 54 s (48 atoms, 64 k-points, light settings) on 16 vCPUs (AMD EPYC), summing to 5.2 min.", "r²SCAN relaxation (12 atoms, 288 k-points, spin-polarised, 5 steps): 17 s on 16 vCPUs (AMD EPYC).", "r²SCAN single point with band energies (12 atoms, 784 k-points, bands at 170 k-points, spin-polarised): 20 s on 16 vCPUs (AMD EPYC).", "Together these used 98 vCPU-minutes."]}}